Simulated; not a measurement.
{"formula": "Pt2CdZn", "space_group": "P4/mmm", "property": "Seebeck coefficient against doping and temperature", "of": {"carriers": "electrons"}, "method": {"name": "Boltzmann equation at a constant relaxation time, on r²SCAN's bands with spin–orbit coupling", "program": "The DFT code and BoltzTraP2 26.3.1", "known_error": "In our tests on six undoped semimetals at 300 K, it had the wrong sign in four, and missed the measured coefficients by 9 to 177 μV/K. In later tests with the DFT code on ScAs and WSi₂, whose bands overlap by over 1 eV, it had the right signs, and missed their small coefficients by up to 7 μV/K. Our only test on a doped crystal whose bands overlap by over 0.1 eV in r²SCAN was Cu₃SbSe₄, which is really a semiconductor, and there it missed measured coefficients by up to 340 μV/K."}, "notes": ["Each mass is that of one parabolic band with as many electrons and the same conductivity or Seebeck coefficient. Those are of the electrons alone, and count the undoped crystal's own among them. The Seebeck mass is null where no such band was found.", "The values without an axis are for grains of all orientations side by side.", "While one sign of carrier conducts, the coefficient depends on how the relaxation time changes with energy, and not on its length. The second set of values has scattering in proportion to the density of states, which in doped crystals missed measurements by more, nearly always falling short, and sometimes had the wrong sign. Among undoped semimetals it had the measured sign in CoSi, NbP, NbAs, TaAs and ScAs, but on r²SCAN's bands not in Fe₂VAl.", "Doping only moves the Fermi level in the static crystal's bands, which is crude at 10²¹ per cm³. Phonon drag and polarons are left out, and whether the crystal can be so doped or so heated isn't calculated."], "caution": "Some of these results are doubtful; see the notes after them.", "values": {"net_doping_per_cm3": [1e+18, 1e+19, 1e+20, 1e+21], "seebeck_coefficient_microvolt_per_K": {"300 K": [0, 0, 0, 0], "600 K": [0, 0, 0, 0], "900 K": [0, 0, 0, -1]}, "seebeck_coefficient_with_scattering_by_density_of_states_microvolt_per_K": {"300 K": [-6, -6, -7, -12], "600 K": [-12, -12, -12, -14], "900 K": [-15, -15, -15, -16]}, "seebeck_coefficient_by_axis_microvolt_per_K": {"a": {"300 K": [2, 2, 2, 1], "600 K": [3, 3, 3, 2], "900 K": [4, 4, 4, 3]}, "c": {"300 K": [-2, -2, -2, -2], "600 K": [-4, -4, -4, -3], "900 K": [-6, -6, -6, -5]}}, "conductivity_over_relaxation_time_1e18_per_ohm_m_s": {"300 K": [950, 950, 950, 950], "600 K": [950, 950, 950, 950], "900 K": [950, 950, 950, 950]}, "conductivity_over_relaxation_time_by_axis_1e18_per_ohm_m_s": {"a": {"300 K": [840, 840, 840, 830], "600 K": [850, 850, 840, 840], "900 K": [850, 850, 850, 840]}, "c": {"300 K": [1200, 1200, 1200, 1200], "600 K": [1200, 1200, 1200, 1200], "900 K": [1200, 1200, 1200, 1200]}}, "undoped_seebeck_coefficient_microvolt_per_K": {"300 K": 0, "600 K": 0, "900 K": 0}, "undoped_seebeck_coefficient_with_scattering_by_density_of_states_microvolt_per_K": {"300 K": -6, "600 K": -12, "900 K": -15}, "undoped_seebeck_coefficient_by_axis_microvolt_per_K": {"a": {"300 K": 2, "600 K": 3, "900 K": 4}, "c": {"300 K": -2, "600 K": -4, "900 K": -6}}, "undoped_conductivity_over_relaxation_time_1e18_per_ohm_m_s": {"300 K": 950, "600 K": 950, "900 K": 950}, "undoped_conductivity_over_relaxation_time_by_axis_1e18_per_ohm_m_s": {"a": {"300 K": 840, "600 K": 850, "900 K": 850}, "c": {"300 K": 1200, "600 K": 1200, "900 K": 1200}}, "undoped_carriers_of_each_sign_per_cm3": {"300 K": 9.1e+21, "600 K": 9.1e+21, "900 K": 9.2e+21}, "fermi_level_above_the_conduction_band_bottom_eV": {"300 K": [1.34, 1.34, 1.35, 1.41], "600 K": [1.34, 1.35, 1.35, 1.42], "900 K": [1.35, 1.35, 1.36, 1.42]}, "conductivity_mass_in_electron_masses": {"300 K": [0.57, 0.57, 0.57, 0.58], "600 K": [0.57, 0.57, 0.57, 0.58], "900 K": [0.57, 0.57, 0.57, 0.58]}, "seebeck_mass_in_electron_masses": {"300 K": [null, null, null, null], "600 K": [0.43, 0.43, 0.43, 0.42], "900 K": [0.44, 0.44, 0.44, 0.43]}, "highest_power_factor_over_relaxation_time_1e10_W_per_m_K2_s": {"300 K": 0.0035, "600 K": 0.012, "900 K": 0.031}, "doping_at_that_power_factor_per_cm3": {"300 K": 1e+21, "600 K": 1e+21, "900 K": 1e+21}, "seebeck_coefficient_at_that_power_factor_microvolt_per_K": {"300 K": 0, "600 K": 0, "900 K": -1}, "overlap_of_these_bands_eV": 3.43}, "structure": {"cell": {"a": 2.924, "c": 7.272}, "sites": [["Pt", "2g", 0, 0, 0.2755], ["Cd", "1c", 0.5, 0.5, 0], ["Zn", "1d", 0.5, 0.5, 0.5]], "relaxed_in": "r²SCAN", "starting_structure": "a measured one from the Crystallography Open Database"}, "ground_state": {"method": "r²SCAN", "program": "dft", "energy_above_hull_meV_per_atom": 0, "magnetic_order": "none"}, "notes_on_the_results": {"notes": ["The undoped crystal's own electrons and holes change the coefficient by 10 μV/K or more up to 10²¹ per cm³ at 300 K, up to 10²¹ at 600 K and up to 10²¹ at 900 K, and the second set's often at heavier doping and lower temperature too. Those values hang on the overlap, and on giving electrons and holes the same relaxation time.", "The bands have an overlap of 3.43 eV, against an overlap of 3.74 eV without spin–orbit coupling. A narrow gap or an overlap can change much with the method, and these results with it.", "Within 0.3 eV of their bottom, the conduction bands have minima at a point near k = (0.24, 0, 0) (4 valleys). Here k is in the reciprocal axes of the conventional cell. Valleys with a barrier of under 15 meV between them count as one.", "BoltzTraP2 interpolated the bands from 861 k-points that symmetry leaves distinct, and misses further points in and around the overlap by about 9 meV.", "If the real crystal has a gap, even HSE06 may leave it too narrow or closed, since the structure was relaxed without one, which can move the bonds that set it.", "The undoped values hang on the overlap, and the coefficient above all on the assumption that electrons and holes have the same relaxation time.", "The highest power factor is sought among the dopings of 10¹⁷ to 10²¹ per cm³ that give the coefficient the carriers' own sign, and leave the Fermi level within 0.5 eV of the overlap. At 300, 600 and 900 K it is still rising at one of those limits. At 300, 600 and 900 K its coefficient is under 100 μV/K in size, so the carriers' own conduction of heat would leave a poor thermoelectric."]}, "run_times": {"this_property": ["r²SCAN+SOC single point with band energies, 4 runs (4 atoms, 784 k-points): from 8 s (bands at 275 k-points) to 14 s (bands at 269 k-points) on 16 vCPUs (AMD EPYC), summing to 46 s.", "BoltzTraP2, band interpolation and Boltzmann transport (4 atoms, 10 bands, 861 irreducible k-points): 53 s on 4 vCPUs (AMD EPYC).", "BoltzTraP2, band interpolation and search for valleys (4 atoms, 10 bands, 861 irreducible k-points): 42 s on 4 vCPUs (AMD EPYC).", "Together these used 19 vCPU-minutes."]}}